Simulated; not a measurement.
{"formula": "MnB", "space_group": "Cmcm", "property": "dilute substitutional solute", "of": {"solute": "Cu"}, "method": {"name": "r²SCAN supercell, relaxed in a fixed cell and corrected for its strain", "program": "dft", "known_error": "In pure non-magnetic metals, plain r²SCAN missed 22 measured heats of solution by 0.13 eV on average and up to 0.5, 32 changes of volume by 0.6 Å³ and up to 3.8, with transition metals' the worst, and 18 bindings with a vacancy by 0.07 eV and up to 0.2, and all three heats at saturation were 0.3 to 0.7 eV too high; no compound was checked; no magnet was checked in this functional."}, "notes": ["One atom of Cu took the place of one of Mn or B in a ferromagnetic supercell of 96 atoms that repeats every 9.7 Å, and the atoms were relaxed in the fixed cell. Each of two unlike sites was calculated.", "The remaining notes are on the crystal's structure and ground state.", "r²SCAN can give a metal moments that are too large, or that the real one lacks, and can choose the wrong order."], "structure": {"cell": {"a": 2.972, "b": 7.625, "c": 2.945}, "sites": [["Mn", "4c", 0, 0.1441, 0.25], ["B", "4c", 0, 0.4316, 0.25]], "relaxed_in": "r²SCAN", "starting_structure": "a calculated one from the Materials Cloud three-dimensional crystals database, as copied in the data set Massive Atomic Diversity"}, "values": {"replaces": "Mn", "heat_of_solution_from_its_element_eV": 1.01, "chemical_potential_of_the_replaced_atom_for_that_heat_from_its_element_eV": -0.82, "heat_of_solution_at_saturation_eV": 1.01, "change_of_volume_Å3_per_solute_atom": 0.6}, "ground_state": {"method": "r²SCAN", "program": "dft", "energy_above_hull_meV_per_atom": 11, "magnetic_order": "ferromagnetic"}, "notes_on_the_results": {"notes": ["Its heat of solution on Mn is 1.01 eV, counted from fcc Cu (space group Fm-3m). That is for the growth of the host that favours the solute most, with a chemical potential, counted from the element at 0 K, of −0.82 eV for Mn, in equilibrium with solid MnB₂ from the Materials Project. The heat would be 2.65 eV on B, in the growth that favours each. So those differences needn't be site preferences. The Cu prefers the site of Mn to that of B by 2.46 eV where the host is grown poorest in Mn, and the site of Mn to that of B by 0.81 eV where it is poorest in B. None of the compounds of Cu that were calculated would form first in that growth, so the heat at saturation is the same. The higher the heat at saturation, the less dissolves.", "With the Cu on Mn, relaxing moves the nearest atoms: 7 B by 0.03 Å outwards on average. The Cu ends 0.05 Å off the site, and as nearest neighbours has 7 B at 2.20 to 2.26 Å and 4 Mn at 2.62 Å. By the cell's stress and the host's bulk modulus, each atom of Cu would swell the crystal by 0.6 Å³, or 7% of a mean atom's volume. The Cu has next to no moment. It changes the crystal's net moment by −2.50 μB.", "On B the Cu would change the volume by +9.3 Å³, has a moment of 0.13 μB along the host's, and has 2 B at 1.96 Å and 7 Mn at 2.27 to 2.34 Å.", "No site between the atoms was calculated. Each cell was relaxed again after the Cu had been pushed 0.3 Å off its place, so that no symmetry could hold it. That gained no more than 0.02 eV. A lower form may still have been missed. Zero-point motion and the entropy of vibrations are left out.", "The remaining notes are on the crystal's structure and ground state.", "The crystal lies 11 meV per atom above another structure of this formula, a measured one (COD 4003013) in space group Pnma."]}, "run_times": {"this_property": ["Choice of a supercell: 4 s on 16 vCPUs (AMD EPYC).", "r²SCAN single point (4 atoms, 4,608 k-points, spin-polarised): 39 s on 16 vCPUs (AMD EPYC).", "r²SCAN single point, 8 runs (spin-polarised): from 32 s (4 atoms, 4,608 k-points) to 6.0 min (96 atoms, 192 k-points) on 16 vCPUs (AMD EPYC), summing to 17 min.", "r²SCAN relaxation in a fixed cell, 6 runs (96 atoms, 3×3×3 k-mesh, spin-polarised): from 88 s (4 steps) to 4.8 min (5 steps) on 16 vCPUs (AMD EPYC), summing to 17 min.", "Together these used 9.2 vCPU-hours.", "Its runs, timed or not, include those on the perfect crystal, but not any shared ones behind its elements' energies and its competing phases."]}}